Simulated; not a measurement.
{"formula": "Mn4Cu2Ga3", "space_group": "P-6m2", "property": "electric field gradients and quadrupole couplings", "method": {"name": "r²SCAN", "program": "dft", "known_error": "In our tests on 74 crystals, none a known magnet or with a U, 83 quadrupole couplings lay typically 10% from the measured ones, but small ones can be far off, and in four salts with nearly degenerate d orbitals Fe's Mössbauer splittings were mostly 1.6 to 3 times too large."}, "notes": ["The gradients are those of the magnetic state, whose order, uneven filling of the orbitals or slight distortion can give a site a gradient or an asymmetry that the structure's symmetry forbids. An NQR line leaves out the hyperfine field of that order, which would split it.", "The remaining notes are on the crystal's structure and ground state.", "r²SCAN can give a metal moments that are too large, or that the real one lacks, and can choose the wrong order.", "r²SCAN's large moments on Mn made several metals' volumes over 5% too large in our tests."], "caution": "Some of these results are doubtful; see the notes after them.", "values": {"sites": null}, "structure": {"cell": {"a": 4.23, "c": 16.226}, "sites": [["Mn", "2g", 0, 0, 0.0837], ["Mn", "2g", 0, 0, 0.2487], ["Mn", "2g", 0, 0, 0.4178], ["Mn", "2h", "1/3", "2/3", 0.3325], ["Cu", "1c", "1/3", "2/3", 0], ["Cu", "1f", "2/3", "1/3", 0.5], ["Cu", "2i", "2/3", "1/3", 0.1716], ["Ga", "1d", "1/3", "2/3", 0.5], ["Ga", "1e", "2/3", "1/3", 0], ["Ga", "2h", "1/3", "2/3", 0.1655], ["Ga", "2i", "2/3", "1/3", 0.3361]], "relaxed_in": "r²SCAN", "starting_structure": "a calculated one from the Alexandria database"}, "ground_state": {"method": "r²SCAN", "program": "dft", "energy_above_hull_meV_per_atom": 39, "magnetic_order": "antiferromagnetic"}, "notes_on_the_results": {"notes": ["The gradients are for atoms at rest. Vzz is the tensor's principal value of largest size, in 10²¹ V/m², and η its asymmetry. C_Q is the size of eQVzz/h, for ⁶³Cu, which has spin 3/2 and Q = −220 mb (Stone, IAEA, INDC(NDS)-0833, 2021). A site's number counts its element's sites in the structure's order. None is given as a value, since a gradient at Cu didn't settle.", "The gradient at Cu1 didn't settle, since its Vzz of about +0.21 changes by 0.06 on a coarser mesh of k-points.", "At Cu2, Vzz = +2.53 along c (towards a neighbouring Ga) and η = 0, so ⁶³Cu has C_Q = 13.4 MHz and its NQR line at 6.72 MHz.", "At Cu3, Vzz = +2.35 along c (towards a neighbouring Ga) and η = 0, so ⁶³Cu has C_Q = 12.5 MHz and its NQR line at 6.26 MHz.", "By Löwdin's projections, Cu2's d orbitals hold 9.71 electrons, and dxy + dx²−y² − (dxz + dyz)/2 − dz² is −0.02, with z along the axis of Vzz; Cu3's d orbitals hold 9.71 electrons, and dxy + dx²−y² − (dxz + dyz)/2 − dz² is −0.02, with z along the axis of Vzz. These counts move charge from anions to cations, so they compare only between sites with like neighbours, and to about 0.03 electron. A positive imbalance makes Vzz more positive, but uneven p orbitals, which aren't counted, often outweigh it.", "Vzz at other sites: Mn1 −4.20, Mn2 −2.67, Mn3 −2.52, Mn4 +2.23, Ga1 +2.49, Ga2 +8.55, Ga3 +3.85, Ga4 +8.31.", "At another element's site that isn't called unsure, a coarser mesh of k-points may change the gradient by up to a quarter, or by 0.04 × 10²¹ V/m² where it is small."]}, "run_times": {"this_property": ["r²SCAN single point with electric field gradients, 2 runs (36 atoms, spin-polarised): 9.1 min (200 k-points) and 12 min (288 k-points) on 16 vCPUs (Intel Xeon).", "r²SCAN single point (36 atoms, 288 k-points, spin-polarised): 10 min on 16 vCPUs (Intel Xeon).", "Together these used 8.5 vCPU-hours."]}}